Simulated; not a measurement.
{"title": "H(g) + CH₃* → CH₂* + H₂(g), at a surface C atom on otherwise H-covered 4H-SiC(000-1)", "sort": "abstraction by a radical", "process": "epitaxy on 4H-SiC from the vapour, or its doping, pretreatment or contamination", "equation": "H(g) + CH₃* → CH₂* + H₂(g)", "surface": "H-covered 4H-SiC(000-1): the face that ends in C. Each dangling bond bears H, except at the reacting site. The site is two neighbouring top atoms (C and C), of which the first bears CH₃ and the second H. The step takes place at the first of those two atoms. In the equation, * marks a group on the surface.", "molecules": ["atomic hydrogen"], "series": [{"series": "abstraction by a radical, as the face changes (reaction: H(g) + CH₃* → CH₂* + H₂(g); crystal: 4H-SiC; cover of the other sites: H; other atom's group: H)", "what_changes": "the face", "here": "(000-1), at a surface C atom"}, {"series": "abstraction by a radical, as the reaction changes (crystal: 4H-SiC; face: (000-1); cover of the other sites: H; other atom's group: H; at a surface C atom)", "what_changes": "the reaction", "here": "H(g) + CH₃* → CH₂* + H₂(g)"}], "method": {"slab": "The slab has 8 atomic layers, and was built at the bulk's r²SCAN+rVV10 lattice constants. Its lowest two layers are held, as is the underside's ending of H. The top's reconstruction and cover were chosen, and weren't tested against others. For this record DFT relaxed all but the 36 held atoms of the slab's 123 (Si₄₈C₄₉H₂₆), in a periodic cell of 10.65 by 10.65 Å at 120° (0.98 nm²) that is 27.5 Å high.", "dft": "Plane-wave PAW DFT in our DFT code, with a cutoff of 510 eV (around which the plane waves fade out), a 2×2 mesh of k-points shifted from Γ by 0.5 and 0.5 of a step, Gaussian smearing of 0.02 eV and a dipole correction. Each gas is one molecule in a box, at the same cutoff. Structures were converged on r²SCAN+rVV10's own forces, to 0.03 eV/Å unless a doubt says otherwise, by our optimiser, in which a learned potential only chooses the next point. Each energy is then a single point with a search for lower electronic states, magnetic ones included. The values in HSE06-D3(BJ), rev-vdW-DF2, RPBE and ωB97M-V are such single points on r²SCAN+rVV10's structures, and not those methods' own minima or saddles. RPBE has no dispersion term, so can put a state that dispersion binds, as it does a large adsorbed molecule, far too high.", "search": "Paths were searched with the potential PET-MAD (PET-MAD-S 1.6, learned from r²SCAN without spin), with D3(BJ) added. From 3 choices of reacting atoms it relaxed 80 poses with the bonds half made, tried to climb from 3 of them to saddles, and drove the bonds from 10 other starts, and found 9 paths, repeats included. One of the lowest paths was then tried in DFT. Each saddle has a negative curvature in DFT, and was followed down on both sides. A lower path, or another reaction altogether, may exist. Any barrier between the gas and the path's start wasn't searched for in DFT.", "clusters": "A value “on a cluster” is the slab's in ωB97M-V, plus the named method's less ωB97M-V's on C2H7, which is cut from each structure around the reacting atoms, with H on its 3 cut bonds. A gas is its own cluster. Those runs are our DFT code's, all-electron and scalar-relativistic, with the functionals in x2c-TZVPPall with added diffuse functions, and with no counterpoise correction. CCSD(T) is on restricted Hartree–Fock orbitals, with a frozen core and frozen natural orbitals, in x2c-TZVPPall, and MP2 adds the step to x2c-QZVPPall with diffuse functions, without extrapolating. Whatever the cluster leaves out, such as most of a molecule's binding by dispersion, stays the hybrid's. As a test of the cut, the change from r²SCAN+rVV10 to ωB97M-V in the barrier differs by 0.05 eV between cluster and slab, or 47% of that value.", "zero_point_terms": "They are harmonic, from the vibrations of 6 atoms at and around the reacting bonds, with all the others held. Each is for r²SCAN+rVV10's own states, and needn't suit a method whose value is between others.", "warnings": "The optimiser's points go through the program's interface for dynamics, which can warn of a trajectory's energy whenever the search jumps to an unrelated structure. A real change of electronic state at a given structure shows against its single point, and is then listed as a doubt."}, "known_errors": ["This sort of step missed our check against measurements. Against 3 measured activation energies for an H atom to take hydrogen from silicon or diamond, with zero-point terms added and the lowest of our mechanisms for each, r²SCAN+rVV10 was off by 0.15 eV on average (131% of their mean size), and too low in each. Most of that error is diamond's, as silicon has almost no barrier.", "In 94 random steps of this kind, a second search with two to four times the tries found a path more than 0.1 eV lower, or one with no barrier, in 6, where barriers averaged 1.0 eV. Six slower ones hadn't ended, and neither search can find a mechanism that wasn't among its routes.", "On our structures, mostly of non-metals, VASP's single points repeated 133 of r²SCAN+rVV10's barriers to 0.008 eV on average (1% of their mean size), and 159 reaction energies to 0.012 eV (1%). A finer k-mesh moved such values by under 0.01 eV on average (under 1%), and by 0.17 eV at most.", "Energies are electronic ones, extrapolated to no smearing, with no zero-point, thermal or entropy terms and no spin–orbit coupling. They hold for this slab and coverage, and the slab's size wasn't varied for this case."], "reacting_bonds": {"site_and_mechanism": "the radical bonds to the H atom", "bonds_to_form": ["H124–H121"], "bonds_to_break": ["C120–H121"]}, "outcome": "One saddle was found on the path.", "values": [{"quantity": "barrier", "definition": "The energy of the saddle less that of the path's start. That minimum lies above the reactants apart in ωB97M-V, so there the rise from the gas is larger.", "eV": {"r²SCAN+rVV10": 0.11, "CCSD(T) on a cluster": 0.36, "HSE06-D3(BJ)": 0.21, "rev-vdW-DF2": 0.03, "RPBE": 0.07, "ωB97M-V": 0.31}, "agreement": "The slab's 4 methods with dispersion span 0.28 eV, or 255% of r²SCAN+rVV10's value.", "zero_point_term_to_add_eV": {"r²SCAN+rVV10": -0.08}}, {"quantity": "saddle's energy from the gas", "definition": "The energy of the saddle less that of the reactants apart. It's negative where the saddle lies below the gas's level.", "eV": {"r²SCAN+rVV10": 0.02, "CCSD(T) on a cluster": 0.37, "HSE06-D3(BJ)": 0.17, "rev-vdW-DF2": -0.07, "RPBE": 0.15, "ωB97M-V": 0.34}, "agreement": "The slab's 4 methods with dispersion disagree on the sign, and span 0.41 eV.", "zero_point_term_to_add_eV": {"r²SCAN+rVV10": -0.06}}, {"quantity": "reverse barrier", "definition": "The energy of the saddle less that of the path's end.", "eV": {"r²SCAN+rVV10": 0.51, "CCSD(T) on a cluster": 0.71, "HSE06-D3(BJ)": 0.49, "rev-vdW-DF2": 0.47, "RPBE": 0.61, "ωB97M-V": 0.66}, "agreement": "The slab's 4 methods with dispersion span 0.19 eV, or 37% of r²SCAN+rVV10's value.", "zero_point_term_to_add_eV": {"r²SCAN+rVV10": 0.01}}, {"quantity": "largest rise", "definition": "Each method's own largest rise from one state to a later one, between the reactants and the products, among the states that it calculated. In r²SCAN+rVV10 it's from the path's start to the saddle.", "eV": {"r²SCAN+rVV10": 0.11, "CCSD(T) on a cluster": 0.37, "HSE06-D3(BJ)": 0.21, "rev-vdW-DF2": 0.06, "RPBE": 0.15, "ωB97M-V": 0.34}, "agreement": "The slab's 4 methods with dispersion span 0.28 eV, or 255% of r²SCAN+rVV10's value.", "zero_point_term_to_add_eV": {"r²SCAN+rVV10": -0.08}}, {"quantity": "adsorption energy", "definition": "The energy of the path's start less that of the reactants apart. It's negative where the gas binds, before it reacts. Only places near the reacting sites were searched.", "eV": {"r²SCAN+rVV10": -0.09, "CCSD(T) on a cluster": 0.01, "HSE06-D3(BJ)": -0.04, "rev-vdW-DF2": -0.1, "RPBE": 0.08, "ωB97M-V": 0.04}, "agreement": "The slab's 4 methods with dispersion disagree on the sign, and span 0.14 eV. RPBE, without dispersion, has the opposite sign to r²SCAN+rVV10.", "zero_point_term_to_add_eV": {"r²SCAN+rVV10": 0.03}}, {"quantity": "reaction energy", "definition": "The energy of the products apart less that of the reactants apart. It's negative where the step releases energy. The surface after was relaxed from this path's end, and may not be in its lowest form.", "eV": {"r²SCAN+rVV10": -0.45, "CCSD(T) on a cluster": -0.28, "HSE06-D3(BJ)": -0.24, "rev-vdW-DF2": -0.48, "RPBE": -0.47, "ωB97M-V": -0.25}, "agreement": "The slab's 4 methods with dispersion agree on the sign, and span 0.24 eV, or 53% of r²SCAN+rVV10's value. RPBE, without dispersion, has the same sign as r²SCAN+rVV10.", "zero_point_term_to_add_eV": {"r²SCAN+rVV10": -0.12}}, {"quantity": "reaction energy before anything leaves", "definition": "The energy of the path's end less that of the reactants apart.", "eV": {"r²SCAN+rVV10": -0.49, "CCSD(T) on a cluster": -0.34, "HSE06-D3(BJ)": -0.31, "rev-vdW-DF2": -0.54, "RPBE": -0.46, "ωB97M-V": -0.31}, "agreement": "The slab's 4 methods with dispersion agree on the sign, and span 0.23 eV, or 47% of r²SCAN+rVV10's value. RPBE, without dispersion, has the same sign as r²SCAN+rVV10.", "zero_point_term_to_add_eV": {"r²SCAN+rVV10": -0.07}}, {"quantity": "desorption energy of what leaves", "definition": "The energy of the products apart less that of the path's end. It includes the surface's relaxation afterwards, and no barrier to it was searched for.", "eV": {"r²SCAN+rVV10": 0.05, "CCSD(T) on a cluster": 0.06, "HSE06-D3(BJ)": 0.07, "rev-vdW-DF2": 0.06, "RPBE": -0.01, "ωB97M-V": 0.06}, "agreement": "The slab's 4 methods with dispersion agree on the sign, and span 0.02 eV.", "zero_point_term_to_add_eV": {"r²SCAN+rVV10": -0.05}}], "rate_constants": {"about": "log₁₀ of rates in s⁻¹ over one saddle at one site, by harmonic transition-state theory. Each takes its method's energies, and r²SCAN+rVV10's quantum vibrations of the atoms that the zero-point terms cover, with those under 50 cm⁻¹ raised to that. The spread is that of the methods with dispersion. It isn't the whole error, since tunnelling, other paths, anharmonic motion and the other atoms' entropy are left out. None is given where a barrier is too low for the theory, or from a molecule that the method binds by under 3kT. They haven't been checked against measurements, and aren't rates of growth or etching.", "tables": [{"of": "From the gas over the saddle. It's for a free site and an ideal gas at 1 Torr, and holds while adsorbed molecules mostly desorb again. None is given where they would mostly fill the site.", "rates": [{"celsius": 1100, "log10_per_second": {"r²SCAN+rVV10": 5.4, "CCSD(T) on a cluster": 4.2, "HSE06-D3(BJ)": 4.9, "rev-vdW-DF2": null, "RPBE": 5.0, "ωB97M-V": 4.2}}, {"celsius": 1350, "log10_per_second": {"r²SCAN+rVV10": null, "CCSD(T) on a cluster": 4.4, "HSE06-D3(BJ)": 5.0, "rev-vdW-DF2": null, "RPBE": 5.1, "ωB97M-V": 4.4}}, {"celsius": 1600, "log10_per_second": {"r²SCAN+rVV10": null, "CCSD(T) on a cluster": 4.5, "HSE06-D3(BJ)": 5.1, "rev-vdW-DF2": null, "RPBE": 5.1, "ωB97M-V": 4.6}}]}]}, "notes": ["In the potential, 9 of the 9 paths that were found reached the product with no saddle."], "states": {"about": "All of these are r²SCAN+rVV10's, unless a key names another method. An atom's number is its place in the cell, and a bonded neighbour is any atom within about 1.3 times the sum of the covalent radii, which at a saddle can be a mere contact. Energies count from the surface before the step, with any arriving gas far away. An imaginary wavenumber is from DFT's curvature along a direction that the optimiser's model gave, so its size is a lower limit. Stiff vibrations are the harmonic ones above 1300 cm⁻¹, of the atoms around the reacting bonds alone. Atoms' moments are Hirshfeld's. A slab's gap and edges are those of the whole thin slab at its k-points, surface states and underside included, so they aren't the material's own. Those points omit Γ, so they can overstate even the slab's gap, and serve only to compare states. Where a molecule has no bound empty level, its LUMO is a state of its box. The dipole is the whole cell's, and is positive where its positive end is on top.", "in_order": [{"state": "the surface before the step", "is": "a minimum", "lengths_Å": {"C120–H121": 1.1}, "stiff_vibrations_per_cm": [1387, 1492, 1494, 2984, 3041, 3044], "bonded_neighbours_Å": {"C120": "H121 1.10, H123 1.10, H122 1.10, C6 1.55", "H121": "C120 1.10"}, "bader_charges_e": {"C120": 0.03, "H121": -0.02}, "gap_eV": {"r²SCAN+rVV10": 3.22, "HSE06-D3(BJ)": 3.8}, "band_edges_from_the_vacuum_eV": {"r²SCAN+rVV10": {"highest_filled": -4.22, "lowest_empty": -1.0}, "HSE06-D3(BJ)": {"highest_filled": -4.6, "lowest_empty": -0.8}}, "dipole_e_Å": 1.09}, {"state": "the arriving gas", "is": "an atom of H", "bonded_neighbours_Å": {"H124": "none"}, "bader_charges_e": {"H124": 0.0}, "moments_muB": {"molecule": 1.0, "H124": 1.0}}, {"state": "the path's start", "is": "a minimum", "energy_eV": -0.09, "lengths_Å": {"H124–H121": 2.29, "C120–H121": 1.1}, "stiff_vibrations_per_cm": [1387, 1488, 1489, 2972, 3024, 3040], "bonded_neighbours_Å": {"C120": "H122 1.10, H123 1.10, H121 1.10, C6 1.55", "H121": "C120 1.10", "H124": "none"}, "bader_charges_e": {"C120": 0.03, "H121": -0.02, "H124": -0.01}, "moments_muB": {"cell": 1.0, "H124": 0.83}, "gap_eV": {"r²SCAN+rVV10": 1.25, "HSE06-D3(BJ)": 2.73}, "dipole_e_Å": 1.05}, {"state": "the saddle", "is": "a saddle", "energy_eV": 0.02, "lengths_Å": {"H124–H121": 0.98, "C120–H121": 1.31}, "angles_deg": {"C120–H121–H124": 174}, "imaginary_wavenumber_per_cm": 1104, "stiff_vibrations_per_cm": [1305, 1431, 1454, 3023, 3085], "bonded_neighbours_Å": {"C120": "H123 1.09, H122 1.09, H121 1.31, C6 1.51", "H121": "H124 0.98, C120 1.31", "H124": "H121 0.98"}, "bader_charges_e": {"C120": -0.07, "H121": 0.08, "H124": -0.13}, "moments_muB": {"cell": 1.0, "H124": 0.4, "C120": 0.31}, "gap_eV": {"r²SCAN+rVV10": 1.88, "HSE06-D3(BJ)": 2.53}, "dipole_e_Å": 0.93}, {"state": "the path's end", "is": "a minimum", "energy_eV": -0.49, "lengths_Å": {"H124–H121": 0.74, "C120–H121": 3.14}, "stiff_vibrations_per_cm": [1464, 3095, 3175, 4382], "bonded_neighbours_Å": {"C120": "H122 1.09, H123 1.09, C6 1.47", "H121": "H124 0.74", "H124": "H121 0.74"}, "bader_charges_e": {"C120": -0.11, "H121": 0.01, "H124": -0.01}, "moments_muB": {"cell": 1.0, "C120": 0.62}, "gap_eV": {"r²SCAN+rVV10": 2.24, "HSE06-D3(BJ)": 2.85}, "dipole_e_Å": 1.03}, {"state": "the surface after the step", "is": "a minimum", "stiff_vibrations_per_cm": [1464, 3096, 3177], "bonded_neighbours_Å": {"C120": "H123 1.09, H122 1.09, C6 1.47"}, "bader_charges_e": {"C120": -0.11}, "moments_muB": {"cell": 1.0, "C120": 0.62}, "gap_eV": {"r²SCAN+rVV10": 2.27, "HSE06-D3(BJ)": 2.87}, "band_edges_from_the_vacuum_eV": {"r²SCAN+rVV10": {"highest_filled": -3.97, "lowest_empty": -1.7}, "HSE06-D3(BJ)": {"highest_filled": -4.36, "lowest_empty": -1.49}}, "dipole_e_Å": 1.03}, {"state": "the leaving gas", "is": "a molecule of H₂", "lengths_Å": {"H124–H121": 0.74}, "stiff_vibrations_per_cm": [4430], "bonded_neighbours_Å": {"H121": "H124 0.74", "H124": "H121 0.74"}, "bader_charges_e": {"H121": 0.0, "H124": 0.0}, "homo_lumo_gap_eV": {"r²SCAN+rVV10": 10.91, "HSE06-D3(BJ)": 11.49}}]}, "structures": {"about": "Positions in Å of the reacting groups and the atoms that hold them, with the vacuum along +z. The slab is periodic in its plane, so two bonded atoms may be printed a cell apart. The minima and saddles are r²SCAN+rVV10's.", "the path's start": "C6 3.55 3.08 15.69; C120 3.54 3.08 17.24; H121 3.03 3.97 17.64; H122 3.04 2.21 17.65; H123 4.56 3.09 17.66; H124 1.95 5.87 18.29", "the saddle": "C6 3.55 3.08 15.70; C120 3.59 3.01 17.21; H121 3.00 4.02 17.79; H122 3.03 2.19 17.66; H123 4.58 3.09 17.66; H124 2.58 4.74 18.32", "the path's end": "C6 3.54 3.09 15.70; C120 3.57 3.04 17.17; H121 2.03 5.20 18.85; H122 2.81 2.52 17.74; H123 4.39 3.45 17.74; H124 1.57 5.57 19.31"}, "run_times": ["relaxations with the learned potential PET-MAD and D3(BJ) (123 atoms): 24 s on 8 vCPUs (Intel Xeon).", "search for the step's paths with the learned potential PET-MAD and D3(BJ) (124 atoms): 642 s on 16 vCPUs (Intel Xeon).", "r²SCAN+rVV10 relaxation in our DFT code, with the learned potential PET-MAD choosing the steps, 2 runs (122 to 123 atoms): 39 to 113 s each on 16 vCPUs (AMD EPYC).", "r²SCAN+rVV10 single point in our DFT code, with a search for lower electronic states, 5 runs (122 to 124 atoms): 75 to 188 s each on 16 vCPUs (AMD EPYC, Intel Xeon).", "r²SCAN+rVV10 relaxation of a molecule in our DFT code, with the learned potential PET-MAD choosing the steps, 2 runs (1 to 2 atoms): 18 to 35 s each on 8 vCPUs (AMD EPYC).", "r²SCAN+rVV10 single point of a molecule in our DFT code, with a search for lower electronic states, 2 runs (1 to 2 atoms): 20 to 34 s each on 8 vCPUs (AMD EPYC).", "r²SCAN+rVV10 search for saddles and their ends in our DFT code, with the learned potential PET-MAD choosing the steps (124 atoms): 2,055 s on 16 vCPUs (AMD EPYC).", "rev-vdW-DF2 single point of a molecule in our DFT code, with a search for lower electronic states, 2 runs (1 to 2 atoms): 10 to 25 s each on 8 vCPUs (AMD EPYC, Intel Xeon).", "RPBE single point of a molecule in our DFT code, with a search for lower electronic states, 2 runs (1 to 2 atoms): 7 s each on 8 vCPUs (AMD EPYC).", "HSE06-D3(BJ) single point of a molecule in our DFT code, with a search for lower electronic states, 2 runs (1 to 2 atoms): 8 to 12 s each on 8 vCPUs (AMD EPYC).", "ωB97M-V single point of a molecule in our DFT code, with a search for lower electronic states, 2 runs (1 to 2 atoms): 18 to 53 s each on 8 vCPUs (AMD EPYC, Intel Xeon).", "rev-vdW-DF2 single point in our DFT code, with a search for lower electronic states (123 atoms): 58 s on 16 vCPUs (AMD EPYC).", "RPBE single point in our DFT code, with a search for lower electronic states (123 atoms): 44 s on 16 vCPUs (AMD EPYC).", "HSE06-D3(BJ) single point in our DFT code, with a search for lower electronic states (123 atoms): 16 s on one H200.", "ωB97M-V single point in our DFT code, with a search for lower electronic states (123 atoms): 40 s on one H200.", "rev-vdW-DF2 single points on 4 structures in our DFT code, with a search for lower electronic states (124 atoms): 236 s on 16 vCPUs (AMD EPYC).", "RPBE single points on 4 structures in our DFT code, with a search for lower electronic states (124 atoms): 205 s on 16 vCPUs (AMD EPYC).", "HSE06-D3(BJ) single points on 4 structures in our DFT code, with a search for lower electronic states (124 atoms): 53 s on one H200.", "ωB97M-V single points on 4 structures in our DFT code, with a search for lower electronic states (124 atoms): 165 s on one H200.", "r²SCAN+rVV10 force constants by finite differences in our DFT code, 5 runs (122 to 124 atoms): 195 to 741 s each on 16 vCPUs (AMD EPYC, Intel Xeon).", "r²SCAN+rVV10 force constants by finite differences in our DFT code, 2 runs (1 to 2 atoms): 24 to 27 s each on 8 vCPUs (AMD EPYC).", "single points of a molecule or a capped cluster in HSE06-D3(BJ), ωB97M-V, r²SCAN+rVV10, in a triple-zeta basis, in our DFT code, 7 runs (1 to 9 atoms): 3 to 6 s each on 8 vCPUs (AMD EPYC).", "CCSD(T) of a molecule or a capped cluster in a triple-zeta basis, with MP2 in a quadruple-zeta one, in our DFT code, 7 runs (1 to 9 atoms): 2 to 13 s each on 8 vCPUs (AMD EPYC)."]}